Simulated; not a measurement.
{"formula": "Ca2Pt4Al3Sn", "space_group": "P-4m2", "property": "electric field gradients and quadrupole couplings", "method": {"name": "r²SCAN", "program": "dft", "known_error": "These runs use's own PAW data, which differ from the ground state's."}, "notes": ["The gradients are for atoms at rest. Vzz is the tensor's principal value of largest size. A coupling is the size of eQVzz/h, for the isotope's tabulated quadrupole moment Q (Stone, IAEA, INDC(NDS)-0833, 2021). A site's number counts its element's sites in the structure's order.", "Spin–orbit coupling is left out, which can move the gradients at and beside Pt and Sn. In our tests it moved some heavy elements' by next to nothing, and Bi's in Bi₂Se₃ by over half."], "caution": "Some of these results are doubtful; see the notes after them.", "values": {"sites": {"Ca": {"Vzz_1e21_V_per_m2": 1.22, "asymmetry": 0.4, "isotope": "43Ca", "quadrupole_coupling_size_MHz": 1.2, "highest_NQR_line_MHz": 0.254}, "Pt1": {"Vzz_1e21_V_per_m2": 20.2, "asymmetry": 0.0, "Vzz_axis": "along c"}, "Pt2": {"Vzz_1e21_V_per_m2": 18.5, "asymmetry": 0.0, "Vzz_axis": "along c"}, "Pt3": {"Vzz_1e21_V_per_m2": 7.82, "asymmetry": 0.12, "Vzz_axis": "at right angles to c"}, "Al1": {"Vzz_1e21_V_per_m2": -0.43, "asymmetry": 0.0, "isotope": "27Al", "quadrupole_coupling_size_MHz": 1.53, "highest_NQR_line_MHz": 0.459}, "Al2": {"Vzz_1e21_V_per_m2": -1.58, "asymmetry": 0.04, "isotope": "27Al", "quadrupole_coupling_size_MHz": 5.61, "highest_NQR_line_MHz": 1.68}, "Sn": {"Vzz_1e21_V_per_m2": -3.36, "asymmetry": 0.0}}}, "structure": {"cell": {"a": 4.367, "c": 10.244}, "sites": [["Ca", "2g", 0, 0.5, 0.2394], ["Pt", "1a", 0, 0, 0], ["Pt", "1b", 0.5, 0.5, 0], ["Pt", "2g", 0, 0.5, 0.6426], ["Al", "1c", 0.5, 0.5, 0.5], ["Al", "2g", 0, 0.5, 0.8806], ["Sn", "1d", 0, 0, 0.5]], "relaxed_in": "r²SCAN", "starting_structure": "a calculated one from the Alexandria database"}, "ground_state": {"method": "r²SCAN", "program": "dft", "energy_above_hull_meV_per_atom": 61, "magnetic_order": "none"}, "notes_on_the_results": {"notes": ["By Löwdin's projections in the DFT code, Pt1's d orbitals hold 9.12 electrons, and dxy + dx²−y² − (dxz + dyz)/2 − dz² is −0.10, with z along the axis of Vzz; Pt2's d orbitals hold 9.12 electrons, and dxy + dx²−y² − (dxz + dyz)/2 − dz² is −0.10, with z along the axis of Vzz; Pt3's d orbitals hold 9.10 electrons, and dxy + dx²−y² − (dxz + dyz)/2 − dz² is −0.01, with z along the axis of Vzz. These counts move charge from anions to cations, so they compare only between sites with like neighbours, and to about 0.03 electron. A positive imbalance makes Vzz more positive, but uneven p orbitals, which aren't counted, often outweigh it.", "The gradient at Pt1, Pt2 and Pt3 is what is left of large parts that cancel.", "At Ca, Al1, Al2 and Sn, a coarser mesh of k-points may change the gradient by up to a quarter, or by 0.04 × 10²¹ V/m² where it is small.", "We haven't compared a gradient at Pt1, Pt2 and Pt3 with measurement, so the known error doesn't cover it."]}, "run_times": {"this_property": ["r²SCAN single point with electric field gradients (10 atoms, 2,028 k-points): 2.6 min on 4 vCPUs (Intel Xeon).", "r²SCAN single point with electric field gradients on a coarser k-mesh as a check (10 atoms, 968 k-points): 88 s on 4 vCPUs (Intel Xeon).", "r²SCAN single point (10 atoms, 432 k-points): 31 s on 4 vCPUs (AMD EPYC).", "Together these used 18 vCPU-minutes."]}}